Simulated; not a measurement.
{"formula": "Y5Co2Rh", "space_group": "I4/mcm", "property": "altermagnetism and spin splitting", "method": {"name": "r²SCAN", "program": "dft", "known_error": "Its classing of a given order agreed with a second analysis for all 137 antiferromagnets in our tests, so it is as sure as the calculated order and structure."}, "notes": ["The remaining notes are on the crystal's structure and ground state.", "r²SCAN puts the magnetic metals Cr, Fe and Co too low in energy beside many of their compounds, so one that has been made can seem unstable, most of all where that element is among its competing phases.", "r²SCAN can give a metal moments that are too large, or that the real one lacks, and can choose the wrong order."], "caution": "The crystal's structure or ground state is in some doubt; see the notes after the results.", "values": {"is_altermagnet": false, "largest_spin_moment_within_a_sphere_μB": 1.21, "best_other_order_less_best_altermagnet_meV_per_magnetic_atom": -42}, "structure": {"cell": {"a": 7.096, "c": 14.629}, "sites": [["Y", "4c", 0, 0, 0], ["Y", "16l", 0.1771, 0.6771, 0.1438], ["Co", "8h", 0.3916, 0.8916, 0], ["Rh", "4a", 0, 0, 0.25]], "relaxed_in": "r²SCAN", "starting_structure": "a calculated one from the Alexandria database"}, "ground_state": {"method": "r²SCAN", "program": "dft", "energy_above_hull_meV_per_atom": 51, "magnetic_order": "antiferromagnetic"}, "notes_on_the_results": {"notes": ["In the calculated order, spins are parallel out to 2.18 Å, and opposed in half of the Co–Co pairs at 4.08 Å and in all at 5.77 Å. The real crystal's pattern can be another.", "It isn't an altermagnet, since a translation takes one spin's atoms to the other's, which makes the two spins' bands the same at every k-point. Of the orders that were searched, the best altermagnet lies 42 meV per Co higher. That compares the best order of each sort on the structure and k-points of the search's rougher runs, and so leaves out what each gains by relaxing.", "The remaining notes are on the crystal's structure and ground state.", "In its magnetic order, a distortion strains the crystal by up to 0.7%, which is averaged out in the structure that is given."]}}